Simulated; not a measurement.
{"formula": "ScAgGa", "space_group": "C2/m", "property": "optical response and colour of a metal", "method": {"name": "r²SCAN", "program": "dft", "known_error": "In our tests on 21 metals, its reflectance near 633 nm missed the measured one by 4 percentage points in the median, but by 19 to 28 in copper, TiN and AuAl₂, and in an earlier test by 38 in VN."}, "notes": ["The spectrum is that of independent particles, without local fields or spin–orbit coupling. The free electrons' damping isn't calculated, but taken as 0.1 eV. The transitions between bands are smeared by 0.1 eV, and their lifetimes, which would smooth peaks and dips, are left out.", "A reflectance is a flat surface's at normal incidence, and the colour is that of its mirror reflection in daylight. They and ε are means over polarisations. The film is free-standing and has that mean ε, and the sunlight is AM1.5G. The sphere is far smaller than the wavelength, and a value for a range is a mean over photon energy. The dip is the lowest clear local minimum from 390 to 750 nm, and its place is only rough.", "r²SCAN puts the filled d bands of Ag too high, so any transitions from them begin too low, in a true metal by some tenths of an eV.", "The lowest plasmon is taken as the first energy at which ε₁ rises through zero with an ε₂ under 2, or under 5 if that zero is sharp. The strongest peak of energy loss can lie far higher. Over 8 eV ε₁ often grazes zero, so the plasmon can be many eV wide, and another zero could have counted. Its energy hasn't been tested against measurement."], "caution": "The crystal's structure or ground state is in some doubt; see the notes after the results.", "values": {"unscreened_plasma_energy_of_free_electrons_eV": 4.12, "least_unscreened_plasma_energy_over_polarisations_eV": 3.58, "polarisation_of_plasmon_and_onset": "in the direction in which the crystal conducts best", "lowest_plasmon_eV": 12.85, "interband_onset_eV": null, "reflectance_percent": {"450 nm": 40, "550 nm": 46, "633 nm": 51, "650 nm": 52}, "permittivity_at_633_nm": {"ε1": -2.0, "ε2": 13}, "dip_in_reflectance": {"wavelength_nm": 440, "reflectance_percent": 40}, "interband_ε2": {"0.5 eV": 47, "0.75 eV": 51, "1 eV": 34, "1.25 eV": 22, "1.5 eV": 17, "2 eV": 12, "3 eV": 11, "5 eV": 9.5}, "plasmonic_quality_−ε1/ε2_at_633_nm": 0.16, "colour_CIELAB": {"L*": 74, "a*": 1, "b*": 5, "C*": 5}, "sunlight_absorbed_by_an_opaque_piece_percent": 44, "daylight_through_a_10_nm_film_percent": 35, "width_of_hyperbolic_range_eV": 0.0, "absorption_of_a_small_sphere_in_water_um2_per_um3": {"400 to 700 nm": 19, "700 to 1350 nm": 6.6}, "mean_interband_ε2_from_800_to_2500_nm": 35}, "structure": {"cell": {"a": 10.123, "b": 4.378, "c": 6.637, "beta": 130.68}, "sites": [["Sc", "4i", 0.0304, 0, 0.2765], ["Ag", "4i", 0.3275, 0, 0.8725], ["Ga", "4i", 0.3405, 0, 0.3103]], "relaxed_in": "r²SCAN", "starting_structure": "a guess, made by putting other elements into another crystal's structure, and relaxing or resizing it with learned potentials"}, "ground_state": {"method": "r²SCAN", "program": "dft", "energy_above_hull_meV_per_atom": 38, "magnetic_order": "none"}, "notes_on_the_results": {"notes": ["The free electrons' plasma energy is 4.12 eV (4.5 at 23° from c, 4.2 along b and 3.6 at 18° from a). The plasmon is given for light polarised in the direction in which the crystal conducts best. That polarisation's ε₁ first rises through zero at 2.73 eV, but with an ε₂ of 8.7 that is too damped to count as a plasmon. The lowest zero that is sharp, or has little loss, is the plasmon at 12.85 eV.", "Up to 8 eV, the mean ε₂ of the transitions between bands has a local peak of 57 at 0.6 eV. For light polarised in the direction in which the crystal conducts best, the ε₂ of the transitions between bands is already over 1 at 0.3 eV, the lowest energy that is looked at, so no onset is given. A clear window, in which it stays under 1 just above the plasmon, is looked for only where the plasmon lies under 5 eV.", "At 633 nm, by axis, ε is −6.1 + 12i at 7° from c, −0.24 + 17i nearly perpendicular to the bc plane and 0.23 + 10i along b. Depending on the polarisation, the reflectance runs from 42 to 58%, a contrast of 16 points.", "The absorption of a small sphere of it in water has no strong, clear peak between 0.5 and 5 eV, but rises to 57 μm² per μm³ by 5 eV. The sphere's plasmon needs ε₁ near −3.5 and a small ε₂.", "From 1.95 eV to 2.74 eV, ε₁ is negative for one polarisation and positive for another, and that is the widest of several such stretches. But to count as hyperbolic it has to be larger in size than ε₂ in both, and no such range is 0.05 eV wide. Within that stretch it comes nearest at 2.11 eV, where ε is −3.1 + 10i at 10° from c and 2.8 + 9.9i along b.", "The remaining notes are on the crystal's structure and ground state.", "The crystal lies 38 meV per atom above another structure of this formula, one built by analogy with a form of CeAgGa, in space group Imm2."]}, "run_times": {"this_property": ["r²SCAN single point with independent-particle optics (6 atoms, 560 k-points, 280-point k-mesh for the optics, 88 bands, k·p interpolation between the k-points): 1.7 min on 4 vCPUs (Intel Xeon)."]}}